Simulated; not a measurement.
{"formula": "Na3Ca2TaSe6", "space_group": "C2/m", "property": "orbital make-up of the electronic states", "method": {"name": "r²SCAN+rVV10, with Löwdin's projections of the states", "program": "our DFT code", "known_error": "In our tests on 61 crystals, our DFT code and VASP agreed within 0.05 eV on a centre and 1 point on a share nine times in ten, but another choice of orbitals often changes a share by 10 to 60% of itself, and typically moves a centre by 0.1 eV, or by 0.3 for an early metal's d and 0.7 for a metal's p."}, "notes": ["Our DFT code projects the states on free atoms' orbitals, made orthogonal by Löwdin's method, and our own script averages over energy, so counts and shares are approximate.", "A shell's centre is the mean energy of the middle 80% of its filled states, over all its element's atoms, and its marks are the means around their 10% and 90% points. Its count includes its share of the bonds, so a formally empty shell has one too.", "Energies are from the valence-band top, and states are counted down to −17 eV. A shell may have gaps between its marks, so its centre is a mean and needn't be a level. Weight in a distant band can pull a mark far out, and the centre too.", "The shares of the highest filled and the lowest empty state are means over any states that are degenerate with them. Those within 0.3 eV can differ, since a flatter band nearby can outweigh that state.", "The rest of the states lies in shells that aren't named, such as most elements' outer s, or in no orbital, as between the atoms. Most metals' empty p shells aren't projected on, so their neighbours' counts and shares take in part of that weight.", "The empty d shell of Ca is projected on for the shares, and not for the counts.", "The d shell of Ca is wide enough to take in part of the neighbours' states, so its weight in the filled states can be too high.", "These states are calculated without spin–orbit coupling, which would split Se 4p and Ta 5d.", "The remaining notes are on the crystal's structure and ground state.", "The gap in r²SCAN+rVV10 is typically 20 to 30% too narrow, by our tests.", "With spin–orbit coupling a gap in r²SCAN+rVV10 is usually too narrow, so it needn't be nearer the real one than the gap without."], "values": {"filled_shells": {"Ta 5d": {"electrons_per_atom": 3.4, "centre_eV": null, "lower_mark_eV": null, "upper_mark_eV": -2.0}, "Se 4p": {"electrons_per_atom": 5.0, "centre_eV": -1.84, "lower_mark_eV": -3.4, "upper_mark_eV": -0.6}}, "shares_within_0.3_eV_of_the_valence_band_top_percent": {"Se 4p": 95, "Ca 3d": 2, "Ta 5d": 1, "the rest": 2}, "shares_within_0.3_eV_of_the_conduction_band_bottom_percent": {"Ta 5d": 70, "Se 4p": 17, "Ca 3d": 3, "the rest": 9}, "shares_of_the_highest_filled_state_percent": {"Se 4p": 98, "Ca 3d": 1, "the rest": 1}, "shares_of_the_lowest_empty_state_percent": {"Ta 5d": 73, "Se 4p": 11, "Ca 3d": 5, "the rest": 12}}, "structure": {"cell": {"a": 7.037, "b": 12.189, "c": 7.167, "beta": 109.35}, "sites": [["Na", "2a", 0, 0, 0], ["Na", "4g", 0, 0.3284, 0], ["Ca", "4h", 0, 0.1663, 0.5], ["Ta", "2d", 0, 0.5, 0.5], ["Se", "4i", 0.276, 0, 0.7246], ["Se", "8j", 0.2269, 0.3488, 0.7273]], "relaxed_in": "r²SCAN+rVV10", "starting_structure": "a calculated one from the Alexandria database"}, "ground_state": {"method": "r²SCAN+rVV10", "program": "our DFT code", "energy_above_hull_meV_per_atom": 16, "magnetic_order": "none"}, "notes_on_the_results": {"notes": ["Part of Ta 5d lies far down, among the s bands, which pull its lower mark down to −8.2 eV, and can pull its centre too, which comes out at −3.10 eV, so neither is given as a value."]}, "run_times": {"this_property": ["Our DFT code, r²SCAN+rVV10 single point with density of states, 2 runs (12 atoms, 100 k-points, 800-point k-mesh for the density of states): 50 s each on 16 vCPUs (Intel Xeon).", "Of these, the runs added for the analysis of the shells (methods run: r²SCAN+rVV10) used 13 vCPU-minutes.", "Of these, the runs added for the analysis of the band edges (methods run: r²SCAN+rVV10) used 13 vCPU-minutes.", "A calculation may also rest on runs that weren't added for it."]}}